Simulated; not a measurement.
{"formula": "Ba3Pd4Bi4", "space_group": "Immm", "property": "electric field gradients and quadrupole couplings", "method": {"name": "r²SCAN+rVV10", "program": "our DFT code", "known_error": "In our tests on 74 crystals, 83 quadrupole couplings of various elements lay typically 10% from the measured ones, and within 25% four times in five, though small ones can be far off."}, "notes": ["The gradients are for atoms at rest. Vzz is the tensor's principal value of largest size. A coupling is the size of eQVzz/h, for the isotope's tabulated quadrupole moment Q (Stone, IAEA, INDC(NDS)-0833, 2021, and for Bi arXiv:2503.19488). A site's number counts its element's sites in the structure's order. The gradients are calculated with harder PAW data than usual, which can change the gradients at elements other than Bi by about a tenth.", "Spin–orbit coupling is left out, which can move the gradients at and beside Bi. In our tests it moved some heavy elements' by next to nothing, and Bi's in Bi₂Se₃ by over half."], "caution": "Some of these results are doubtful; see the notes after them.", "structure": {"cell": {"a": 4.822, "b": 4.839, "c": 27.271}, "sites": [["Ba", "2a", 0, 0, 0], ["Ba", "4j", 0.5, 0, 0.1525], ["Pd", "4i", 0, 0, 0.2493], ["Pd", "4j", 0.5, 0, 0.3992], ["Bi", "4i", 0, 0, 0.4437], ["Bi", "4j", 0.5, 0, 0.2996]], "relaxed_in": "r²SCAN+rVV10", "starting_structure": "a calculated one from the Alexandria database"}, "values": {"sites": {"Ba1": {"Vzz_1e21_V_per_m2": 1.81, "asymmetry": 0.36, "isotope": "137Ba", "quadrupole_coupling_size_MHz": 10.3, "highest_NQR_line_MHz": 5.27}, "Ba2": {"Vzz_1e21_V_per_m2": 2.69, "asymmetry": 0.02, "isotope": "137Ba", "quadrupole_coupling_size_MHz": 15.3, "highest_NQR_line_MHz": 7.67}, "Pd1": {"Vzz_1e21_V_per_m2": 2.12, "asymmetry": 0.16, "isotope": "105Pd", "quadrupole_coupling_size_MHz": 33.8, "highest_NQR_line_MHz": 10.1}, "Pd2": {"Vzz_1e21_V_per_m2": 6.89, "asymmetry": 0.58, "isotope": "105Pd", "quadrupole_coupling_size_MHz": 110, "highest_NQR_line_MHz": 31.2}, "Bi1": {"Vzz_1e21_V_per_m2": 69.2, "asymmetry": 0.38, "Vzz_axis": "along c", "isotope": "209Bi", "quadrupole_coupling_size_MHz": 706, "highest_NQR_line_MHz": 116}, "Bi2": {"Vzz_1e21_V_per_m2": -5.76, "asymmetry": 0.44, "Vzz_axis": "along b", "isotope": "209Bi", "quadrupole_coupling_size_MHz": 58.7, "highest_NQR_line_MHz": 9.63}}}, "ground_state": {"method": "r²SCAN+rVV10", "program": "our DFT code", "energy_above_hull_meV_per_atom": 13, "magnetic_order": "none"}, "notes_on_the_results": {"notes": ["At Bi2, a coarser mesh of k-points changes the gradient by 8%.", "By Löwdin's projections, Bi1's p orbital along the axis of Vzz holds 0.96 electrons, and the two across it 1.30 each on average; Bi2's p orbital along the axis of Vzz holds 1.17 electrons, and the two across it 1.14 each on average. These counts move charge from anions to cations, so they compare only between sites with like neighbours, and to about 0.03 electron. In our tests such counts followed large changes of a gradient, but not always those of about 10%.", "The gradient at Pd1 and Pd2 is what is left of large parts that cancel. In our repeats of gradients over 0.3 × 10²¹ V/m² that passed our other checks, our DFT code's and VASP's sizes differed by over a quarter at 3 of 36 sites of Pd and 12 of 55 of Pt.", "At Ba1, Ba2, Pd1 and Pd2, a coarser mesh of k-points may change the gradient by up to a quarter, or by 0.04 × 10²¹ V/m² where it is small."]}, "run_times": {"this_property": ["Our DFT code, r²SCAN+rVV10 single point with electric field gradients, 2 runs (11 atoms, 800 eV cutoff): 51 s (280 k-points) and 79 s (675 k-points) on 16 vCPUs (AMD EPYC).", "Our DFT code, r²SCAN+rVV10 single point (11 atoms, 280 k-points): 29 s on 16 vCPUs (AMD EPYC).", "Together these used 42 vCPU-minutes."]}}